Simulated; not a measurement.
{"title": "an adsorbed RuF₄ taking F from the terrace, and leaving as RuF₅, on RuAl(110) with 1 F on the cell's terrace", "sort": "a metal adatom's uptake of a ligand, and its desorption", "process": "chemical etching, by neutral molecules or atoms in a vacuum, with no ions, light or solvent", "equation": "*RuF₄ + *F → RuF₅(g)", "notation": "A star marks an atom or group that is bound to the metal, and (g) one molecule in the gas. The adatom is written with every ligand that touches it, whether or not that also touches the terrace.", "surface": "RuAl(110), with one Ru adatom as *RuF₄, and 1 further F on the terrace in each cell (1.0 per nm²). A learned potential relaxed 240 arrangements, and DFT 3 of the lowest that have just those ligands on the adatom, a further F near it and a whole terrace. The lowest that kept those ligands and the terrace in DFT began the search for paths. But the energies count from a form that r²SCAN+rVV10 puts about 0.14 eV lower. It came from a later check, which compared the minima that DFT had already met with any new ones that a learned potential proposed and DFT relaxed, with the further F at any distance. Another may be lower still.", "series": [{"series": "A metal's adatom takes a ligand from the terrace and desorbs (the element that it takes: F; the atoms of that element that it already has: 4; its other ligands, which are O atoms: 0; the atoms of that element on the cell's terrace: 1)", "what_changes": "the metal and its face", "here": "Ru on RuAl(110)"}, {"series": "A metal's adatom takes a ligand from the terrace and desorbs (the metal and its face: Ru on RuAl(110); the element that it takes: F; its other ligands, which are O atoms: 0; the atoms of that element on the cell's terrace: 1)", "what_changes": "the atoms of that element that it already has", "here": 4}, {"series": "A metal's adatom takes a ligand from the terrace and desorbs (the metal and its face: Ru on RuAl(110); the element that it takes: F; the atoms of that element that it already has: 4; its other ligands, which are O atoms: 0)", "what_changes": "the atoms of that element on the cell's terrace", "here": 1}], "method": {"slab": "The slab was cut from the bulk crystal, with 4 atomic layers. The lowest 2 are held at the bulk's places. For this record DFT relaxed all but the 32 held atoms of the slab's 70 (Al₃₂Ru₃₃F₅), in a periodic cell of 11.91 by 10.31 Å at 125° (1.00 nm²) that is 20 Å high.", "dft": "Plane-wave PAW DFT, with a cutoff of 570 eV (around which the plane waves fade out), a 3×3 mesh of k-points centred on Γ, Gaussian smearing of 0.2 eV and a dipole correction. Each gas is one molecule in a box, at the same cutoff. Structures were converged on r²SCAN+rVV10's own forces, to 0.03 eV/Å unless a doubt says otherwise, by our optimiser, in which a learned potential only chooses the next point. Each energy is then a single point with a search for lower electronic states, magnetic ones included. The values in rev-vdW-DF2 and RPBE are such single points on r²SCAN+rVV10's structures, and not those methods' own minima or saddles. RPBE has no dispersion term, so can put a state that dispersion binds, as it does a large adsorbed molecule, far too high.", "search": "Paths were searched with the potential PET-MAD (PET-MAD-S 1.6, learned from r²SCAN without spin), with D3(BJ) added. From 2 choices of reacting atoms it relaxed 240 poses with the bonds half made, tried to climb from 0 of them to saddles, and drove the bonds from 78 other starts, and found 0 paths. The choices were of these sorts: with F pulled along the terrace; with F pulled off the terrace. A path, or another reaction altogether, may exist. Beside those counts, a second search from 20 new starts, with another learned potential, offered DFT no further path.", "zero_point_terms": "They are harmonic, from the vibrations of 9 atoms at and around the reacting bonds, with all the others held."}, "known_errors": ["This sort of step hasn't been checked against measurements. In a related check of 14 measured bonds of H, O, Cl and I atoms to metals, r²SCAN+rVV10 overbound by a mean 12% (28% in the four with a halogen), where RPBE erred by 5%.", "In 25 such steps whose site and path were searched again, from other seeds and harder, the barrier moved by a mean 0.09 eV (16%). It fell by 0.1 to 0.2 eV in four, and rose by 0.1 to 0.5 eV in six. ", "Energies are electronic ones, extrapolated to no smearing, with no zero-point, thermal or entropy terms and no spin–orbit coupling. They hold for this slab and coverage, and the slab's size wasn't varied for this case.", "The adatom stands for one that a step edge, an ion or earlier etching has supplied, and the cost of making it isn't included. Real metals often etch through a thicker reacted layer, or as dimers and trimers, which weren't calculated."], "doubts": ["The leaving molecule has an open shell, for which semilocal DFT without spin–orbit coupling is less sure. That bears only on the energies to the gas.", "Some of these results are doubtful; see the notes after them."], "reacting_bonds": {"mechanism_searched": "The adatom binds one more F, which may also stay bound to the terrace. The path ends at the adsorbed RuF₅, if that has a minimum, and the desorption is then given only as an energy.", "bonds_to_form": ["Ru65–F70"], "bonds_free_to_break_or_stay": ["Al62–F70", "Al60–F70"]}, "outcome": "No path for this step was found, so the barrier is unknown. The search ended thus: “The search with the potential found no path.” The product is the lowest that a separate search with the potential found, relaxed by DFT.", "values": [{"quantity": "barrier", "definition": "No path was found.", "eV": null}, {"quantity": "reaction energy", "definition": "The energy of the products apart less that of the surface before the step. It's negative where the step releases energy.", "eV": {"r²SCAN+rVV10": 6.77, "rev-vdW-DF2": 6.48, "RPBE": 4.73}, "agreement": "The slab's 2 methods with dispersion agree on the sign, and span 0.29 eV, or 4% of r²SCAN+rVV10's value. RPBE, without dispersion, has the same sign as r²SCAN+rVV10.", "zero_point_term_to_add_eV": {"r²SCAN+rVV10": 0.01}}, {"quantity": "reaction energy to the lowest adsorbed product found", "definition": "The energy of the lowest adsorbed product of a separate search, to which no path was calculated, less that of the surface before the step. In it the adatom is on 1 terrace atom, and has F at 1.92 Å (clear of the terrace), F at 2.09 Å (on 1 terrace atom), F at 2.09 Å (on 1 terrace atom), F at 2.09 Å (on 1 terrace atom) and F at 2.09 Å (on 1 terrace atom).", "eV": {"r²SCAN+rVV10": 1.29, "rev-vdW-DF2": 1.22, "RPBE": 1.08}, "agreement": "The slab's 2 methods with dispersion agree on the sign, and span 0.07 eV, or 5% of r²SCAN+rVV10's value. RPBE, without dispersion, has the same sign as r²SCAN+rVV10."}, {"quantity": "desorption energy from the lowest adsorbed product found", "definition": "The energy of the products apart less that of this adsorbed product. No barrier to it was searched for.", "eV": {"r²SCAN+rVV10": 5.48, "rev-vdW-DF2": 5.26, "RPBE": 3.64}, "agreement": "The slab's 2 methods with dispersion agree on the sign, and span 0.22 eV, or 4% of r²SCAN+rVV10's value. RPBE, without dispersion, has the same sign as r²SCAN+rVV10."}], "notes": ["rev-vdW-DF2's values are less sure, since the program warned of the surface before the step (unconfirmed state).", "In rev-vdW-DF2 the atoms' moments differ much from r²SCAN+rVV10's in the surface before the step and the surface after the step.", "RPBE's values are less sure, since the program warned of the surface before the step (unconfirmed state).", "In RPBE the atoms' moments differ much from r²SCAN+rVV10's in the surface before the step and the surface after the step."], "states": {"about": "All of these are r²SCAN+rVV10's, unless a key names another method. An atom's number is its place in the cell, and a bonded neighbour is any atom within about 1.3 times the sum of the covalent radii, which at a saddle can be a mere contact. Energies count from the surface before the step, with any arriving gas far away. Atoms' moments are Hirshfeld's. Where a molecule has no bound empty level, its LUMO is a state of its box. A d band's centre is taken from 10 eV below the Fermi level to 5 eV above. The dipole is the whole cell's, and is positive where its positive end is on top.", "in_order": [{"state": "the surface before the step", "is": "a minimum", "energy_eV": 0.0, "lengths_Å": {"Ru65–F70": 6.33, "Al62–F70": 4.43, "Al60–F70": 1.92}, "bonded_neighbours_Å": {"Al60": "F70 1.92, Ru54 2.53, Ru37 2.54, Ru55 2.61, Ru39 2.64, Ru52 2.70, Ru53 2.70, Al58 2.78, Al44 2.97, Al62 2.97, Al45 3.15", "Al62": "F66 1.82, Ru54 2.56, Ru56 2.59, Ru55 2.59, Ru49 2.71, Ru39 2.80, Ru33 2.81, Ru65 3.10, Al60 2.97", "Ru65": "F68 2.07, F66 2.07, F69 2.08, F67 2.08, Ru49 2.30, Al64 3.09, Al62 3.10, Al57 3.10, Al63 3.10", "F70": "Al58 1.92, Al60 1.92"}, "bader_charges_e": {"Al60": 1.95, "Al62": 1.94, "Ru65": 1.08, "F70": -0.94}, "moments_muB": {"cell": 3.65, "Al60": -0.01, "Al62": 0.0, "Ru65": -0.77, "F70": -0.01}, "work_function_eV": 4.94, "d_band_centres_from_the_fermi_level_eV": {"Ru65": -1.51}, "cell's_moment_by_method_muB": {"r²SCAN+rVV10": 3.6, "rev-vdW-DF2": 0.1, "RPBE": 0.6}, "dipole_e_Å": -0.06}, {"state": "the surface after the step", "is": "a minimum", "bonded_neighbours_Å": {"Al60": "Ru39 2.56, Ru37 2.57, Ru54 2.58, Ru52 2.58, Ru55 2.58, Ru53 2.58, Al44 2.97, Al45 2.97, Al62 2.98, Al58 2.98", "Al62": "Ru39 2.56, Ru33 2.56, Ru56 2.58, Ru54 2.58, Ru55 2.58, Ru49 2.58, Al46 2.97, Al47 2.97, Al64 2.98, Al60 2.98"}, "bader_charges_e": {"Al60": 1.72, "Al62": 1.72}, "moments_muB": {"cell": 0.02, "Al60": -0.01, "Al62": -0.01}, "work_function_eV": 4.83, "cell's_moment_by_method_muB": {"r²SCAN+rVV10": 0.0, "rev-vdW-DF2": 0.0, "RPBE": 0.0}, "dipole_e_Å": 0.0, "other_bonds_since_the_reactants": "Ru36–Ru52 parted"}, {"state": "the leaving gas", "is": "a molecule of RuF₅", "lengths_Å": {"Ru65–F70": 1.84}, "bonded_neighbours_Å": {"Ru65": "F68 1.80, F66 1.84, F69 1.84, F70 1.84, F67 1.84", "F70": "Ru65 1.84"}, "bader_charges_e": {"Ru65": 2.45, "F70": -0.51}, "moments_muB": {"molecule": 3.0, "Ru65": 2.02, "F66": 0.2, "F67": 0.2, "F69": 0.2}, "homo_lumo_gap_eV": {"r²SCAN+rVV10": 2.1}}]}, "structures": {"about": "Positions in Å of the reacting groups and the atoms that hold them, with the vacuum along +z. The minima and saddles are r²SCAN+rVV10's. The slab is periodic in its plane, so two bonded atoms may be printed a cell apart.", "the surface before the step": "Ru49 2.98 4.15 12.04; Al57 4.62 6.20 12.66; Al58 7.54 1.99 12.36; Al60 -1.58 1.99 12.36; Al62 1.36 2.10 12.73; Al63 1.33 6.21 12.66; Al64 4.59 2.10 12.74; Ru65 2.98 4.19 14.34; F66 1.57 2.67 14.45; F67 4.40 5.71 14.40; F68 4.38 2.66 14.45; F69 1.56 5.71 14.40; F70 -2.98 2.14 13.67", "the surface after the step": "Ru49 2.98 4.21 12.29; Al57 -1.49 -2.10 12.28; Al58 -4.47 2.11 12.28; Al60 -1.49 2.10 12.28; Al62 1.49 2.10 12.28; Al63 -4.47 -2.10 12.28; Al64 4.46 2.10 12.28"}, "notes_on_the_results": {"doubts": ["In r²SCAN+rVV10 this slab is slightly lower with weak magnetic moments, which may be an artefact of the functional.", "The program warned of the electronic state or energy of the lowest adsorbed product (changed order, density in vacuum).", "The single point of the surface before the step has a force of 0.21 eV/Å, where the run that made its structure had 0.02.", "The program warned of the electronic state or energy of the surface before the step (changed order).", "The program warned of the electronic state or energy of the surface after the step (changed order)."]}, "run_times": ["search for an adatom's site with the learned potential PET-MAD and D3(BJ), 2 runs (70 atoms): 458 to 699 s each on 16 vCPUs (AMD EPYC, Intel Xeon).", "r²SCAN+rVV10 relaxation, with the learned potential PET-MAD choosing the steps, 10 runs (64 to 70 atoms): 150 to 2,029 s each on 16 vCPUs (AMD EPYC, AMD EPYC 9755, Intel Xeon, Intel Xeon 6975P-C).", "r²SCAN+rVV10 single point, with a search for lower electronic states, 10 runs (64 to 70 atoms): 1,293 to 2,755 s each on 16 vCPUs (AMD EPYC, AMD EPYC 9755, Intel Xeon).", "r²SCAN+rVV10 relaxations of a molecule in the DFT code, from several shapes and spins (6 atoms): 813 s on 8 vCPUs (AMD EPYC).", "search for the step's paths with the learned potential PET-MAD and D3(BJ), 2 runs (70 atoms): 2,888 to 4,315 s each on 16 vCPUs (Intel Xeon).", "starts for a second search with the learned potential PET-MAD and D3(BJ), 2 runs (70 atoms): 195 to 308 s each on 8 vCPUs (AMD EPYC, Intel Xeon).", "searches for saddles and their ends with a learned potential, and not DFT, 2 runs (70 atoms): 115 to 131 s each on one shared H100.", "search for the lowest product with the learned potential PET-MAD and D3(BJ) (70 atoms): 102 s on 16 vCPUs (Intel Xeon).", "r²SCAN+rVV10 relaxation of a molecule in the DFT code, with the learned potential PET-MAD choosing the steps, 2 runs (6 atoms): 88 to 618 s each on 8 vCPUs (AMD EPYC, Intel Xeon).", "r²SCAN+rVV10 single point of a molecule in the DFT code, with a search for lower electronic states, 2 runs (6 atoms): 28 to 54 s each on 8 vCPUs (AMD EPYC, AMD EPYC 9755).", "rev-vdW-DF2 single point of a molecule in the DFT code, with a search for lower electronic states (6 atoms): 53 s on 8 vCPUs (Intel Xeon).", "RPBE single point of a molecule in the DFT code, with a search for lower electronic states (6 atoms): 27 s on 8 vCPUs (Intel Xeon).", "rev-vdW-DF2 single point, with a search for lower electronic states, 3 runs (64 to 70 atoms): 263 to 780 s each on 16 vCPUs (AMD EPYC 9755, Intel Xeon, Intel Xeon 6975P-C).", "RPBE single point, with a search for lower electronic states, 3 runs (64 to 70 atoms): 258 to 702 s each on 16 vCPUs (AMD EPYC, AMD EPYC 9755).", "r²SCAN+rVV10 force constants by finite differences in the DFT code, 2 runs (64 to 70 atoms): 2,032 to 5,315 s each on 16 vCPUs (AMD EPYC 9755, Intel Xeon).", "r²SCAN+rVV10 force constants by finite differences in the DFT code (6 atoms): 549 s on 8 vCPUs (Intel Xeon)."]}